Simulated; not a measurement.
{"formula": "NaH3", "space_group": "C2/m", "property": "spin–orbit splittings at the band edges", "method": {"name": "r²SCAN with spin–orbit coupling", "program": "dft", "known_error": "In our tests on 11 semiconductors with no atom heavier than tellurium, r²SCAN's split-off energies were typically 5% under the measured ones (in Carrier and Wei, arXiv:cond-mat/0403409), while its gaps are usually too narrow, and its spin splittings have had only one test against measurement (Sakano et al., arXiv:1205.3005)."}, "notes": ["The bands, and so the gap, were made self-consistent with spin–orbit coupling, with no atom moved.", "The crystal has an inversion, which with time reversal keeps every level twofold, so no band's spins are split.", "Coordinates of k are in the reciprocal axes of the conventional cell.", "The remaining notes are on the crystal's structure and ground state.", "The gap in r²SCAN+rVV10 is typically 20 to 30% too narrow, by our tests."], "structure": {"cell": {"a": 4.526, "b": 4.547, "c": 5.31, "beta": 103.24}, "sites": [["Na", "2a", 0, 0, 0], ["H", "2b", 0, 0.5, 0], ["H", "4i", 0.0825, 0, 0.5335]], "relaxed_in": "r²SCAN+rVV10", "starting_structure": "a calculated one from the Alexandria database"}, "values": {"r²SCAN_gap_without_the_coupling_eV": 3.37, "r²SCAN_gap_with_the_coupling_eV": 3.37, "valence_top_at": "near k = (0.01, 1, −0.08)", "conduction_bottom_at": "zone-boundary point k = (0.5, 0.5, −0.5)", "valence_spin_splitting_meV": 0, "valence_spin_splitting_coefficient_α_eV_Å": 0, "conduction_spin_splitting_meV": 0, "conduction_spin_splitting_coefficient_α_eV_Å": 0}, "ground_state": {"method": "r²SCAN+rVV10", "program": "dft", "energy_above_hull_meV_per_atom": 68, "magnetic_order": "none"}, "notes_on_the_results": {"notes": ["Without the coupling, neither edge is a threefold level that lies clear of the other bands, so no split-off energy is given.", "The remaining notes are on the crystal's structure and ground state.", "The crystal's relaxation began in space group P2_1/m with 8 atoms in the primitive cell, and ended within 0.03 Å of the higher symmetry of space group C2/m."]}, "run_times": {"this_property": ["r²SCAN single point, 2 runs (4 atoms): 3 s (192 k-points) and 8 s (720 k-points) on 4 vCPUs (Intel Xeon).", "r²SCAN single point with band energies, 3 runs (4 atoms, 192 k-points): from 6 s (bands at 28 k-points) to 10 s (bands at 268 k-points) on 4 vCPUs (Intel Xeon), summing to 22 s.", "r²SCAN+SOC single point with band energies (4 atoms, 192 k-points, with a search for the band edges over many further k-points): 9 s on 4 vCPUs (Intel Xeon).", "Together these used 2.8 vCPU-minutes."]}}